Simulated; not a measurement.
{"formula": "V2O5", "space_group": "C2/m", "property": "refractive index and optical absorption", "method": {"name": "r²SCAN by independent particles, moved to HSE06's gap, without excitons, local fields, phonons or spin–orbit coupling", "program": "dft", "known_error": "In our tests on 54 crystals with direct gaps over 1.2 eV, it missed the refractive index measured below the gap by 3% on average, while Abbe numbers were about a quarter too high, and absorption near the edge was often only half the measured."}, "notes": ["Local fields would lower the index and the absorption most for light polarised perpendicular to its layers. In our tests on four layered semiconductors, that index less the one within the layers was 0.2 to 0.6 too high, so a large birefringence may be half the real one, and a small one many times too small or of the wrong sign.", "The onsets share the error of HSE06's gap. In our tests on 25 oxides of early transition metals to which it gave 2 to 4 eV, HSE06 missed the measured gap, mostly an edge of absorption, by 0.4 eV on average, and was usually too wide.", "Coordinates of k are in the reciprocal axes of the conventional cell.", "The remaining notes are on the crystal's structure and ground state.", "In our tests on thirteen oxides of pentavalent V, the gap in r²SCAN was from 13% narrower than the measured one to 30% wider, and more often wider."], "caution": "The crystal's structure or ground state is in some doubt; see the notes after the results.", "values": {"refractive_index_at_long_wavelengths": 2.23, "electronic_permittivity": 4.95, "refractive_index_at_589_nm": 2.33, "refractive_index_at_589_nm_by_polarisation": {"along b": 2.27, "at 42° from c": 2.29, "at 42° from a": 2.43}, "birefringence_at_long_wavelengths": 0.154, "birefringence_at_589_nm": 0.159, "abbe_number": 15, "onset_of_direct_absorption_at_1_per_μm_eV": 3.55, "onset_above_band_gap_eV": 0.27, "onset_of_direct_absorption_at_10_per_μm_eV": 3.84, "direct_absorption_at_589_nm_per_μm": 0, "efficiency_of_an_ideal_solar_cell_0.5_μm_thick_by_direct_absorption_percent": 1.1}, "measured": ["Measured on V2O5 (Pmmn): electronic permittivity 4.", "Measured on V2O5 (Pmmn): refractive index 2.42."], "structure": {"cell": {"a": 11.46, "b": 3.545, "c": 4.395, "beta": 90.1}, "sites": [["V", "4i", 0.1483, 0, 0.1108], ["O", "2a", 0, 0, 0], ["O", "4i", 0.1456, 0, 0.4688], ["O", "4i", 0.3186, 0, -0.0035]], "relaxed_in": "r²SCAN", "starting_structure": "a calculated one from the Open Quantum Materials Database"}, "ground_state": {"method": "r²SCAN", "program": "dft", "energy_above_hull_meV_per_atom": 13, "magnetic_order": "none"}, "notes_on_the_results": {"notes": ["Every transition is moved up by 1.26 eV, which makes the least direct gap 3.40 eV, as in HSE06. The band gap in HSE06 is 3.28 eV, and without phonons nothing is absorbed between the two.", "The transition across r²SCAN's least direct gap, at the zone-boundary point k = (1, 0, −0.5), is weak: its Kane energy 2|p|²/m is 0.02 eV, as a mean over polarisations. No transition at that point up to 3.0 eV higher has a mean Kane energy of 1 eV.", "Some polarisation reaches 1 per μm at 3.46 eV, and at 3.86 eV all of them do, a spread of 0.40 eV. The first polarisation lies along b and the last at 33° from a, 90° apart.", "Up to 10 eV, the mean ε₂, smoothed, has peaks of 5.2 at 4.2 eV, 10 at 5.5 eV and 6.8 at 7.4 eV.", "The remaining notes are on the crystal's structure and ground state.", "The crystal lies 13 meV per atom above another structure of this formula, one from our own calculations in space group P4/n."]}, "run_times": {"this_property": ["HSE06 single point with band energies (7 atoms, 120 k-points, bands at 4 k-points): 12 s on 16 vCPUs (AMD EPYC).", "r²SCAN single point with independent-particle optics, 2 runs (7 atoms, 200 k-points): 10 s (1 k-point for the optics, 21 empty bands) and 83 s (31 empty bands) on 4 vCPUs (AMD EPYC).", "Together these used 9.4 vCPU-minutes."]}}